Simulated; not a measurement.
{"formula": "SrCaPt8B2", "space_group": "P6/mmm", "property": "electric field gradients and quadrupole couplings", "method": {"name": "r²SCAN", "program": "dft", "known_error": "These runs use's own PAW data, which differ from the ground state's."}, "notes": ["The gradients are for atoms at rest. Vzz is the tensor's principal value of largest size. A coupling is the size of eQVzz/h, for the isotope's tabulated quadrupole moment Q (Stone, IAEA, INDC(NDS)-0833, 2021). A site's number counts its element's sites in the structure's order.", "Spin–orbit coupling is left out, which can move the gradients at and beside Pt. In our tests it moved some heavy elements' by next to nothing, and Bi's in Bi₂Se₃ by over half."], "caution": "Some of these results are doubtful; see the notes after them.", "values": {"sites": {"Sr": {"Vzz_1e21_V_per_m2": 8.46, "asymmetry": 0.0, "isotope": "87Sr", "quadrupole_coupling_size_MHz": 62.4, "highest_NQR_line_MHz": 10.4}, "Ca": {"Vzz_1e21_V_per_m2": 2.23, "asymmetry": 0.0, "isotope": "43Ca", "quadrupole_coupling_size_MHz": 2.2, "highest_NQR_line_MHz": 0.472}, "Pt1": {"Vzz_1e21_V_per_m2": -11.4, "asymmetry": 0.0, "Vzz_axis": "along c"}, "Pt2": {"Vzz_1e21_V_per_m2": -20.5, "asymmetry": 0.9, "Vzz_axis": "at right angles to c"}, "B": {"Vzz_1e21_V_per_m2": -0.32, "asymmetry": 0.0, "isotope": "11B", "quadrupole_coupling_size_MHz": 0.318, "highest_NQR_line_MHz": 0.159}}}, "structure": {"cell": {"a": 5.5, "c": 7.531}, "sites": [["Sr", "1a", 0, 0, 0], ["Ca", "1b", 0, 0, 0.5], ["Pt", "2c", "1/3", "2/3", 0], ["Pt", "6i", 0.5, 0, 0.303], ["B", "2d", "1/3", "2/3", 0.5]], "relaxed_in": "r²SCAN", "starting_structure": "a calculated one, made by putting other elements into a structure from the Materials Project or the Crystallography Open Database and relaxing it with the learned potential PET-OMat"}, "ground_state": {"method": "r²SCAN", "program": "dft", "energy_above_hull_meV_per_atom": 0, "magnetic_order": "none"}, "notes_on_the_results": {"notes": ["By Löwdin's projections in the DFT code, Pt1's d orbitals hold 9.11 electrons, and dxy + dx²−y² − (dxz + dyz)/2 − dz² is +0.22, with z along the axis of Vzz; Pt2's d orbitals hold 8.90 electrons, and dxy + dx²−y² − (dxz + dyz)/2 − dz² is +0.17, with z along the axis of Vzz. These counts move charge from anions to cations, so they compare only between sites with like neighbours, and to about 0.03 electron. A positive imbalance makes Vzz more positive, but uneven p orbitals, which aren't counted, often outweigh it.", "The gradient at Pt1 and Pt2 is what is left of large parts that cancel.", "At Sr, Ca and B, a coarser mesh of k-points may change the gradient by up to a quarter, or by 0.04 × 10²¹ V/m² where it is small.", "We haven't compared a gradient at Pt1 and Pt2 with measurement, so the known error doesn't cover it.", "Where the asymmetry is near 1, Vzz's sign and axis say little."]}, "run_times": {"this_property": ["r²SCAN single point with electric field gradients (12 atoms, 1,296 k-points): 3.0 min on 4 vCPUs (Intel Xeon).", "r²SCAN single point with electric field gradients on a coarser k-mesh as a check (12 atoms, 567 k-points): 25 s on 4 vCPUs (Intel Xeon).", "r²SCAN single point (12 atoms, 567 k-points): 20 s on 4 vCPUs (Intel Xeon).", "Together these used 15 vCPU-minutes."]}}